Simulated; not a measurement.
{"formula": "Cr2CAs", "space_group": "R-3m", "property": "plasma frequency and Fermi velocity", "method": {"name": "r²SCAN", "program": "The DFT code and BoltzTraP2 26.3.1", "known_error": "In our tests on 28 metals, its plasma frequencies missed the measured ones by 13% in the median and were mostly too high, most of all in the magnets Fe and FeSn, at 1.7 and 2.6 times the measured."}, "notes": ["BoltzTraP2 interpolated the bands from 228 irreducible k-points. The sums over the Fermi surface are at 300 K, without spin–orbit coupling. The plasma frequency is Drude's, unscreened. All electrons are taken to have one mean free path λ, which isn't calculated. Correlations that make electrons heavier are left out.", "These are the figures of the magnetic order that is given, and can change much with that order.", "The remaining notes are on the crystal's structure and ground state.", "r²SCAN puts the magnetic metals Cr, Fe and Co too low in energy beside many of their compounds, so one that has been made can seem unstable, most of all where that element is among its competing phases.", "r²SCAN can give a metal moments that are too large, or that the real one lacks, and can choose the wrong order."], "caution": "The crystal's structure or ground state is in some doubt; see the notes after the results.", "values": {"plasma_frequency_eV": 2.87, "rms_fermi_velocity_1e5_m_per_s": 3.69, "resistivity_times_mean_free_path_1e-16_ohm_m2": 22.4, "lowest_plasma_frequency_eV": 1.88, "highest_plasma_frequency_eV": 3.26, "resistivity_times_mean_free_path_along_best_axis_1e-16_ohm_m2": 17.4, "resistivity_times_mean_free_path_along_worst_axis_1e-16_ohm_m2": 54.1}, "structure": {"cell": {"a": 3.115, "c": 17.227}, "sites": [["Cr", "6c", 0, 0, 0.275], ["C", "3a", 0, 0, 0], ["As", "3b", 0, 0, 0.5]], "relaxed_in": "r²SCAN", "starting_structure": "a calculated one from the Alexandria database"}, "ground_state": {"method": "r²SCAN", "program": "dft", "energy_above_hull_meV_per_atom": 112, "magnetic_order": "antiferromagnetic"}, "notes_on_the_results": {"notes": ["The plasma frequency is 3.26 eV in the ab plane and 1.88 along c, with a root mean square of 2.87. On their own k-mesh, these sums have 0.28 states per eV and atom at the Fermi level.", "The resistivity times λ is 17.4 × 10⁻¹⁶ Ω m² in the ab plane and 54.1 along c, with a harmonic mean of 22.4.", "The remaining notes are on the crystal's structure and ground state.", "Another structure of this formula, one built by analogy with a form of V₂CAs, in space group P6_3/mmc, lies 41 meV per atom below the crystal."]}, "run_times": {"this_property": ["r²SCAN single point with band energies, 3 runs (8 atoms, 1,024 k-points, spin-polarised): from 9 s (bands at 111 k-points) to 17 s (bands at 320 k-points) on 16 vCPUs (AMD EPYC), summing to 40 s.", "BoltzTraP2, band interpolation and Boltzmann transport, 2 runs (8 atoms, 12 bands): 5 s (228 irreducible k-points) and 6 s (111 irreducible k-points) on 4 vCPUs (Intel Xeon).", "Together these used 11 vCPU-minutes."]}}